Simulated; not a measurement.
{"series": "He through sheets with no defect", "what_changes": "the sheet", "about": "These values are gathered from the members' own records, and the series may have further members that aren't given here. A pair of members is compared in the methods that have both. The methods disagree on it if two put it in opposite orders, each by more than any stated margin, and it's otherwise too close to tell if one is within that margin. Signs are counted likewise. A percentage is null where the mean size is within the margin. Agreement between methods doesn't show that they're right.", "quantities": [{"quantity": "the highest saddle on the lowest way through that was found, over the free gas and the empty sheet (negative where it's no barrier to a molecule that comes from the gas), in eV", "methods_and_checks": ["Plane-wave PAW DFT in VASP 6.6.1, on a neutral, free-standing sheet. r²SCAN+rVV10 (in TaS₂ and NbS₂, rev-vdW-DF2) relaxed the minima and paths, which the learned potential PET-MAD-S 1.6 proposed, and the other functionals are single points at its structures. Energies are static, with no zero-point terms. This kind missed four of its five marks against measurements, in r²SCAN+rVV10, one of them only for want of two rates. The barriers out of bilayer silica's cage for Ar, Kr and Xe are 1% under, 11% over and 22% over those that we infer from release temperatures on Ru (Zhong et al., Adv. Funct. Mater. 29, 1806583), so their rise from Ar to Xe is 57% too steep. Ten wells on graphene are 19% deeper in all than values scaled from graphite's, and neon's twice as deep. Three wells' heights are within 4%. Of twelve measured limits on rates through perfect sheets, ten are met, and for two we have no rate. We found no measured barrier for a known vacancy, boundary or hole, so those are unchecked. The search can miss a lower path or minimum. Eight random cases were searched again, harder and from another seed: seven gave the same within 2 meV, and one a top 16% higher. In cells 1.8 times as large, three cases on graphene and h-BN had tops and wells within 7%. The other functionals are at the main one's lattice constant, so part of their spread is strain. In graphene and h-BN, RPBE gains about 0.8 eV for each Å by which the sheet's bonds lengthen in all, which can be most of a low barrier, and rev-vdW-DF2 a third of that. On the chalcogenides that turns the relaxations' noise into up to 0.01 eV, or all of helium's well. "], "members": [{"member": "graphene", "r²SCAN+rVV10": 10.39, "HSE06+D3(BJ)": 10.33, "rev-vdW-DF2": 10.26, "RPBE+D3(0)": 10.64}, {"member": "hexagonal bilayer SiO₂", "r²SCAN+rVV10": 0.073, "HSE06+D3(BJ)": 0.096, "rev-vdW-DF2": 0.109, "RPBE+D3(0)": 0.116}, {"member": "monolayer 1H-MoSe₂", "r²SCAN+rVV10": 4.59, "HSE06+D3(BJ)": 4.57, "rev-vdW-DF2": 4.55, "RPBE+D3(0)": 4.7}, {"member": "monolayer 1H-MoS₂", "r²SCAN+rVV10": 5.33, "HSE06+D3(BJ)": 5.29, "rev-vdW-DF2": 5.35, "RPBE+D3(0)": 5.52}, {"member": "monolayer 1H-MoTe₂", "r²SCAN+rVV10": 3.76, "HSE06+D3(BJ)": 3.74, "rev-vdW-DF2": 3.69, "RPBE+D3(0)": 3.81}, {"member": "monolayer 1H-TaS₂", "rev-vdW-DF2": 3.23, "optB86b-vdW": 3.22, "RPBE+D3(0)": 3.44}, {"member": "monolayer 1H-WSe₂", "r²SCAN+rVV10": 5.06, "HSE06+D3(BJ)": 5.08, "rev-vdW-DF2": 4.93, "RPBE+D3(0)": 5.1}, {"member": "monolayer 1H-WS₂", "r²SCAN+rVV10": 5.9, "HSE06+D3(BJ)": 5.97, "rev-vdW-DF2": 5.81, "RPBE+D3(0)": 6.01}, {"member": "monolayer 1T-HfS₂", "r²SCAN+rVV10": 3.49, "HSE06+D3(BJ)": 3.49, "rev-vdW-DF2": 3.31, "RPBE+D3(0)": 3.42}, {"member": "monolayer 1T-PtSe₂", "r²SCAN+rVV10": 4.2, "HSE06+D3(BJ)": 4.37, "rev-vdW-DF2": 4.03, "RPBE+D3(0)": 4.13}, {"member": "monolayer InSe", "r²SCAN+rVV10": 1.33, "HSE06+D3(BJ)": 1.31, "rev-vdW-DF2": 1.35, "RPBE+D3(0)": 1.44}, {"member": "monolayer h-BN", "r²SCAN+rVV10": 9.18, "HSE06+D3(BJ)": 9.12, "rev-vdW-DF2": 8.98, "RPBE+D3(0)": 9.14}], "agreement": {"margin": 0.05, "all methods": {"on_each_member's_sign": {"agree": 12, "disagree": 0}, "on_each_pair's_order": {"agree": 65, "disagree": 0, "too_close_to_tell": 1}}, "RPBE+D3(0) against rev-vdW-DF2": {"on_each_member's_sign": {"agree": 12, "disagree": 0}, "on_each_pair's_order": {"agree": 65, "disagree": 0, "too_close_to_tell": 1}, "mean_difference": 0.156, "mean_absolute_difference_as_percent_of_the_mean_size": 3.4, "mean_absolute_difference_in_changes_between_members_as_percent_of_their_mean_size": 3.0}, "r²SCAN+rVV10 against rev-vdW-DF2": {"on_each_member's_sign": {"agree": 11, "disagree": 0}, "on_each_pair's_order": {"agree": 55, "disagree": 0}, "mean_difference": 0.0849, "mean_absolute_difference_as_percent_of_the_mean_size": 2.1, "mean_absolute_difference_in_changes_between_members_as_percent_of_their_mean_size": 3.0}, "HSE06+D3(BJ) against rev-vdW-DF2": {"on_each_member's_sign": {"agree": 11, "disagree": 0}, "on_each_pair's_order": {"agree": 55, "disagree": 0}, "mean_difference": 0.0906, "mean_absolute_difference_as_percent_of_the_mean_size": 2.3, "mean_absolute_difference_in_changes_between_members_as_percent_of_their_mean_size": 4.0}}}, {"quantity": "the lowest unbonded minimum that was found at the opening before any hump of the way through, from above, over the free gas and the empty sheet (negative where it binds), in eV", "methods_and_checks": ["Plane-wave PAW DFT in VASP 6.6.1, on a neutral, free-standing sheet. r²SCAN+rVV10 (in TaS₂ and NbS₂, rev-vdW-DF2) relaxed the minima and paths, which the learned potential PET-MAD-S 1.6 proposed, and the other functionals are single points at its structures. Energies are static, with no zero-point terms. This kind missed four of its five marks against measurements, in r²SCAN+rVV10, one of them only for want of two rates. The barriers out of bilayer silica's cage for Ar, Kr and Xe are 1% under, 11% over and 22% over those that we infer from release temperatures on Ru (Zhong et al., Adv. Funct. Mater. 29, 1806583), so their rise from Ar to Xe is 57% too steep. Ten wells on graphene are 19% deeper in all than values scaled from graphite's, and neon's twice as deep. Three wells' heights are within 4%. Of twelve measured limits on rates through perfect sheets, ten are met, and for two we have no rate. We found no measured barrier for a known vacancy, boundary or hole, so those are unchecked. The search can miss a lower path or minimum. Eight random cases were searched again, harder and from another seed: seven gave the same within 2 meV, and one a top 16% higher. In cells 1.8 times as large, three cases on graphene and h-BN had tops and wells within 7%. The other functionals are at the main one's lattice constant, so part of their spread is strain. In graphene and h-BN, RPBE gains about 0.8 eV for each Å by which the sheet's bonds lengthen in all, which can be most of a low barrier, and rev-vdW-DF2 a third of that. On the chalcogenides that turns the relaxations' noise into up to 0.01 eV, or all of helium's well. "], "members": [{"member": "graphene", "r²SCAN+rVV10": -0.018, "HSE06+D3(BJ)": -0.022, "rev-vdW-DF2": -0.024, "RPBE+D3(0)": -0.028}, {"member": "hexagonal bilayer SiO₂", "r²SCAN+rVV10": -0.021, "HSE06+D3(BJ)": -0.026, "rev-vdW-DF2": -0.027, "RPBE+D3(0)": -0.036}, {"member": "monolayer 1H-MoSe₂", "r²SCAN+rVV10": -0.009, "HSE06+D3(BJ)": -0.026, "rev-vdW-DF2": -0.012, "RPBE+D3(0)": -0.016}, {"member": "monolayer 1H-MoS₂", "r²SCAN+rVV10": -0.01, "HSE06+D3(BJ)": -0.027, "rev-vdW-DF2": -0.016, "RPBE+D3(0)": -0.022}, {"member": "monolayer 1H-MoTe₂", "r²SCAN+rVV10": -0.009, "HSE06+D3(BJ)": -0.009, "rev-vdW-DF2": -0.02, "RPBE+D3(0)": -0.028}, {"member": "monolayer 1H-TaS₂", "rev-vdW-DF2": -0.019, "optB86b-vdW": -0.033, "RPBE+D3(0)": -0.03}, {"member": "monolayer 1H-WSe₂", "r²SCAN+rVV10": -0.011, "HSE06+D3(BJ)": -0.012, "rev-vdW-DF2": -0.028, "RPBE+D3(0)": -0.039}, {"member": "monolayer 1H-WS₂", "r²SCAN+rVV10": -0.011, "HSE06+D3(BJ)": -0.015, "rev-vdW-DF2": -0.024, "RPBE+D3(0)": -0.034}, {"member": "monolayer 1T-HfS₂", "r²SCAN+rVV10": -0.01, "HSE06+D3(BJ)": -0.022, "rev-vdW-DF2": -0.019, "RPBE+D3(0)": -0.026}, {"member": "monolayer 1T-PtSe₂", "r²SCAN+rVV10": -0.008, "HSE06+D3(BJ)": -0.024, "rev-vdW-DF2": -0.013, "RPBE+D3(0)": -0.018}, {"member": "monolayer InSe", "r²SCAN+rVV10": -0.01, "HSE06+D3(BJ)": -0.027, "rev-vdW-DF2": -0.01, "RPBE+D3(0)": -0.013}, {"member": "monolayer h-BN", "r²SCAN+rVV10": -0.015, "HSE06+D3(BJ)": -0.02, "rev-vdW-DF2": -0.021, "RPBE+D3(0)": -0.026}], "agreement": {"margin": 0.02, "all methods": {"on_each_member's_sign": {"agree": 1, "disagree": 0, "too_close_to_tell": 11}, "on_each_pair's_order": {"agree": 0, "disagree": 0, "too_close_to_tell": 66}}, "RPBE+D3(0) against rev-vdW-DF2": {"on_each_member's_sign": {"agree": 5, "disagree": 0, "too_close_to_tell": 7}, "on_each_pair's_order": {"agree": 0, "disagree": 0, "too_close_to_tell": 66}, "mean_difference": -0.00692, "mean_absolute_difference_as_percent_of_the_mean_size": null, "mean_absolute_difference_in_changes_between_members_as_percent_of_their_mean_size": null}, "r²SCAN+rVV10 against rev-vdW-DF2": {"on_each_member's_sign": {"agree": 1, "disagree": 0, "too_close_to_tell": 10}, "on_each_pair's_order": {"agree": 0, "disagree": 0, "too_close_to_tell": 55}, "mean_difference": 0.00745, "mean_absolute_difference_as_percent_of_the_mean_size": null, "mean_absolute_difference_in_changes_between_members_as_percent_of_their_mean_size": null}, "HSE06+D3(BJ) against rev-vdW-DF2": {"on_each_member's_sign": {"agree": 2, "disagree": 0, "too_close_to_tell": 9}, "on_each_pair's_order": {"agree": 0, "disagree": 0, "too_close_to_tell": 55}, "mean_difference": -0.00145, "mean_absolute_difference_as_percent_of_the_mean_size": null, "mean_absolute_difference_in_changes_between_members_as_percent_of_their_mean_size": null}}}]}